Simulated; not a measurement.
{"formula": "YPd2In", "space_group": "Fm-3m", "property": "relaxed structure and formation energy", "method": {"name": "r²SCAN", "program": "dft", "known_error": "On alloys and other crystals with few anions or none in our tests, it missed measured formation enthalpies by 0.05 eV per atom and volumes by 1.5% on average."}, "notes": ["A learned potential took the relaxation's first steps, and DFT finished it. No distortion of lower symmetry was looked for, except any that an order of spins or orbitals brings, so the crystal may be unstable against one.", "The hull is built from a list of measured and predicted phases of these elements, in the same method. Most of those were relaxed by a learned potential and then loosely by DFT, which in a few left the potential's cell as it was.", "In our tests the cohesive energies of 22 transition metals missed by 0.4 eV per atom on average, and a compound carries its elements' errors in proportion.", "The states at the Fermi level are averaged over about 0.1 eV.", "A real form can lie above another if it is made at high pressure or temperature. DFT can also misrank two forms, as r²SCAN puts rutile above anatase, and hcp Co above bcc."], "values": {"formation_energy_eV_per_atom": -0.866, "energy_above_hull_meV_per_atom": 10, "cohesive_energy_eV_per_atom": 4.55, "band_gap_eV": 0.0, "states_at_fermi_level_per_eV_per_atom": 0.48, "unenhanced_sommerfeld_coefficient_mJ_per_K2_per_mol_of_atoms": 1.13, "density_g_per_cm3": 8.99, "volume_Å3_per_atom": 19.23, "magnetic_order": "none", "dimensions_of_bonding": 3, "is_polar": false, "nearest_neighbours_Å": {"Pd–In": 2.92, "Y–Pd": 2.92}, "neighbours": {"Y": "8 Pd at 2.92 Å and 6 In at 3.38 Å", "Pd": "4 In at 2.92 Å, 4 Y at 2.92 Å and 6 Pd at 3.38 Å", "In": "8 Pd at 2.92 Å and 6 Y at 3.38 Å"}, "lowest_mixture_of_other_formulas": [{"formula": "YPdIn", "space_group": "P-62m", "share_of_atoms": 0.375, "formation_energy_eV_per_atom": -0.903, "structure_is_from": "the Materials Project"}, {"formula": "YPd3In2", "space_group": "Pnma", "share_of_atoms": 0.375, "formation_energy_eV_per_atom": -0.791, "structure_is_by_analogy": true}, {"formula": "YPd3", "space_group": "Pm-3m", "share_of_atoms": 0.25, "formation_energy_eV_per_atom": -0.883, "structure_is_from": "the Materials Project"}], "energy_above_that_mixture_meV_per_atom": -10}, "structure": {"cell": {"a": 6.751}, "sites": [["Y", "4a", 0, 0, 0], ["Pd", "8c", 0.25, 0.25, 0.25], ["In", "4b", 0.5, 0.5, 0.5]], "relaxed_in": "r²SCAN", "before_relaxation": {"source": "a calculated one from the Materials Project", "space_group": "Fm-3m", "cell": {"a": 6.759}, "sites": [["Y", "4a", 0, 0, 0], ["Pd", "8c", 0.25, 0.25, 0.25], ["In", "4b", 0.5, 0.5, 0.5]]}}, "notes_on_the_results": {"notes": ["The formation energy is relative to hcp Y (ferromagnetic in r²SCAN, unlike the real metal; the moments lower it by about 40 meV per atom), fcc Pd (ferromagnetic in r²SCAN, unlike the real metal; the moments lower it by about 10 meV per atom) and tetragonal In.", "The crystal lies 10 meV per atom above another structure of this formula, one built by analogy in space group P6_3/mmc. That structure has a formation energy of −0.876 eV per atom and 20.2 Å³ per atom, and is listed with 8 atoms in its primitive cell. On its own mesh of k-points, that structure's gap is zero in r²SCAN.", "The relaxed crystal is itself among the listed phases, one from the Materials Project, and the Materials Project or the COD lists a sample in its space group.", "No lower state came from starting with parallel spins."]}, "run_times": {"relaxation_and_ground_state": ["r²SCAN single point, 4 runs (4 atoms): from 2 s (432 k-points, light settings) to 6 s (432 k-points, spin-polarised, light settings) on 4 vCPUs (AMD EPYC), summing to 15 s.", "r²SCAN relaxation, 2 runs (4 atoms, 4 steps): 16 s (8×8×8 k-mesh) and 20 s (14×14×14 k-mesh) on 4 vCPUs (AMD EPYC).", "r²SCAN single point with band energies (4 atoms, 8×8×8 k-mesh, bands at 108 k-points): 4 s on 4 vCPUs (AMD EPYC).", "Together these used 3.7 vCPU-minutes."]}}